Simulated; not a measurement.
{"formula": "Y4PtAsSe2", "space_group": "P2/m", "property": "Bader charges", "method": {"name": "r²SCAN, with Bader's analysis of the density", "program": "our DFT code", "known_error": "In our tests on over 100 crystals, our DFT code's and VASP's mean charges of an element differed by 0.01 e in the median, and by about 0.3 e at most, in perchlorates, where our DFT code's match a calculation with all the electrons."}, "notes": ["A Bader charge is not an oxidation state: in a salt it's usually smaller, and in an alloy it also counts how the atoms share the space.", "Our own script averages the atoms' charges, and gives any maximum of the density on a bond between two like atoms of a non-metal or metalloid to those atoms.", "Electrons between the atoms, as in an electride, count as an atom's unless the density has a maximum there.", "The values leave out spin–orbit coupling."], "values": {"mean_charges_e": {"Y": 1.79, "Pt": -2.23, "As": -1.92, "Se": -1.51}, "mean_basin_volumes_Å3": {"Y": 15.7, "Pt": 34.8, "As": 33.3, "Se": 32.7}}, "structure": {"cell": {"a": 7.092, "b": 4.061, "c": 7.216, "beta": 109.24}, "sites": [["Y", "2m", 0.2515, 0, 0.7612], ["Y", "2n", 0.237, 0.5, 0.2327], ["Pt", "1a", 0, 0, 0], ["As", "1e", 0.5, 0.5, 0], ["Se", "1f", 0, 0.5, 0.5], ["Se", "1g", 0.5, 0, 0.5]], "relaxed_in": "r²SCAN", "starting_structure": "a calculated one from the Alexandria database"}, "ground_state": {"method": "r²SCAN", "program": "our DFT code", "energy_above_hull_meV_per_atom": 60, "magnetic_order": "none"}, "run_times": {"this_property": ["Our DFT code, r²SCAN single point with Bader charges (8 atoms, 420 k-points): 15 s on 16 vCPUs (AMD EPYC)."]}}